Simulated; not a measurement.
{"material": "amorphous Sr₀.₈Al₀.₂O₁.₁ on GaN", "family": "amorphous insulators on GaN and silicon carbide", "design": {"channel": "GaN", "host": "Sr", "guest": "Al", "share": 0.2, "nitrogen": 0}, "what": "one periodic stack of amorphous Sr₀.₈Al₀.₂O₁.₁ and GaN(0001), with two interfaces", "formula": "Al10Ga120Sr40H18N120O64", "method": "Quenched from the melt with the learned potential PET-MAD, and partly relaxed in r²SCAN with the channel's inner planes held. The barriers use this stack's line-up, HSE06 edges for the channel, and dielectric-dependent PBE0 edges for the vibrating glass. The channel is two mirrored halves, whose backs are capped with hydrogen and face each other across a gap.", "check_against_measurements": {"summary": "Barriers for holes were compared with 18 photoemission values from three groups, mostly of simple oxides on GaN. A change of insulator within one group's values was 0.63 eV off, against 1.03 eV for predicting no change, but among the metal oxides alone it was hardly better than predicting no change. Barriers for electrons failed the same check (1.6 eV off, no better than no change), and oxynitrides, the interface's own dipole and the other properties are unchecked.", "properties": {"barrier for holes": {"bar": "missed, with an error in a change of 0.63 eV, where 0.5 was allowed and predicting no change gives 1.03", "least_change_taken_as_resolved": "0.65 eV"}}, "failed": {"barrier for electrons": "an error in a change of 1.63 eV, against a bar of 0.50 and 1.60 for predicting no change"}}, "known_limit": "Against 12 measured cases on GaN and SiC, ten of this method's conduction edges were within about 0.8 eV, as often high as low. MgO's was about 3 eV too low, and that of an oxide of Al and Ti 1.5 eV too high. So a change in the barrier for electrons between insulators was no better than predicting none.", "caveats": ["By our own rule, a cell is partly crystallised if its cations' strongest Bragg peak is over half a perfect crystal's. Glassy ones have 0.15 to 0.4 of it, and some lie between.", "The hybrid's gaps of these glasses can miss those of real films by about 2 eV either way. Silica's is 9.9 eV against a measured 8.9 (Afanas'ev and Stesmans, 2000), and MgO's barriers on GaN are 2.3 eV for holes and 0.1 for electrons, against a measured 1.2 and 2.8 (Supardan and colleagues, 2019)."], "quench_ps": 13.8, "partly_crystallised": false, "strongest_bragg_peak_of_the_cations": 0.232, "barriers_ev": {"electrons": 0.758, "holes": 1.06}, "r2scan_gap_at_one_k_point_ev": 2.312, "largest_force_left_ev_angstrom": 0.077, "structure_from_learned_potential": {"lattice_angstrom": [[9.567, 5.524, 0.0], [-9.567, 5.524, 0.0], [0.0, 0.0, 50.748]], "sites_fractional": [["Ga", 0.002, 0.5015, 0.5434], ["Ga", 0.1742, 0.8335, 0.5529], ["Ga", 0.989, 0.9975, 0.5553], ["Ga", 0.1781, 0.3594, 0.55], ["Ga", 0.3202, 0.6468, 0.551], ["Ga", 0.3193, 0.1598, 0.5563], ["Ga", 0.5027, 0.4901, 0.5546], ["Ga", 0.6515, 0.8203, 0.5554], ["Ga", 0.5076, 0.0152, 0.5547], ["Ga", 0.6693, 0.3356, 0.5542], ["Ga", 0.8492, 0.6717, 0.5544], ["Ga", 0.838, 0.1748, 0.5548], ["N", 0.1679, 0.6672, 0.5376], ["N", 0.3359, 0.0044, 0.5409], ["N", 0.1584, 0.174, 0.5426], ["N", 0.3516, 0.5038, 0.537], ["N", 0.4883, 0.8297, 0.5424], ["N", 0.4952, 0.3223, 0.5412], ["N", 0.6727, 0.6631, 0.5426], ["N", 0.821, 0.9957, 0.5421], ["N", 0.6744, 0.1734, 0.5402], ["N", 0.8349, 0.5023, 0.539], ["N", 0.0085, 0.842, 0.5407], ["N", 0.0018, 0.3343, 0.5381], ["Ga", 0.169, 0.6694, 0.4998], ["Ga", 0.3346, 0.0018, 0.5026], ["Ga", 0.1658, 0.1666, 0.503], ["Ga", 0.3364, 0.5006, 0.5], ["Ga", 0.4992, 0.834, 0.5029], ["Ga", 0.4984, 0.3312, 0.5028], ["Ga", 0.667, 0.666, 0.5032], ["Ga", 0.8313, 0.999, 0.5031], ["Ga", 0.6677, 0.1676, 0.5022], ["Ga", 0.8304, 0.5001, 0.5007], ["Ga", 0.0011, 0.8348, 0.5024], ["Ga", 0.9993, 0.3304, 0.5], ["N", 0.0, 0.5, 0.4891], ["N", 0.1667, 0.8333, 0.4891], ["N", 0.0, 0.0, 0.4891], ["N", 0.1667, 0.3333, 0.4891], ["N", 0.3333, 0.6667, 0.4891], ["N", 0.3333, 0.1667, 0.4891], ["N", 0.5, 0.5, 0.4891], ["N", 0.6667, 0.8333, 0.4891], ["N", 0.5, 0.0, 0.4891], ["N", 0.6667, 0.3333, 0.4891], ["N", 0.8333, 0.6667, 0.4891], ["N", 0.8333, 0.1667, 0.4891], ["Ga", 0.0, 0.5, 0.4505], ["Ga", 0.1667, 0.8333, 0.4505], ["Ga", 0.0, 0.0, 0.4505], ["Ga", 0.1667, 0.3333, 0.4505], ["Ga", 0.3333, 0.6667, 0.4505], ["Ga", 0.3333, 0.1667, 0.4505], ["Ga", 0.5, 0.5, 0.4505], ["Ga", 0.6667, 0.8333, 0.4505], ["Ga", 0.5, 0.0, 0.4505], ["Ga", 0.6667, 0.3333, 0.4505], ["Ga", 0.8333, 0.6667, 0.4505], ["Ga", 0.8333, 0.1667, 0.4505], ["N", 0.1667, 0.6667, 0.4379], ["N", 0.3333, 1.0, 0.4379], ["N", 0.1667, 0.1667, 0.4379], ["N", 0.3333, 0.5, 0.4379], ["N", 0.5, 0.8333, 0.4379], ["N", 0.5, 0.3333, 0.4379], ["N", 0.6667, 0.6667, 0.4379], ["N", 0.8333, 1.0, 0.4379], ["N", 0.6667, 0.1667, 0.4379], ["N", 0.8333, 0.5, 0.4379], ["N", 0.0, 0.8333, 0.4379], ["N", 1.0, 0.3333, 0.4379], ["Ga", 0.1667, 0.6667, 0.3993], ["Ga", 0.3333, 1.0, 0.3993], ["Ga", 0.1667, 0.1667, 0.3993], ["Ga", 0.3333, 0.5, 0.3993], ["Ga", 0.5, 0.8333, 0.3993], ["Ga", 0.5, 0.3333, 0.3993], ["Ga", 0.6667, 0.6667, 0.3993], ["Ga", 0.8333, 1.0, 0.3993], ["Ga", 0.6667, 0.1667, 0.3993], ["Ga", 0.8333, 0.5, 0.3993], ["Ga", 0.0, 0.8333, 0.3993], ["Ga", 1.0, 0.3333, 0.3993], ["N", 0.0, 0.5, 0.3867], ["N", 0.1667, 0.8333, 0.3867], ["N", 0.0, 0.0, 0.3867], ["N", 0.1667, 0.3333, 0.3867], ["N", 0.3333, 0.6667, 0.3867], ["N", 0.3333, 0.1667, 0.3867], ["N", 0.5, 0.5, 0.3867], ["N", 0.6667, 0.8333, 0.3867], ["N", 0.5, 0.0, 0.3867], ["N", 0.6667, 0.3333, 0.3867], ["N", 0.8333, 0.6667, 0.3867], ["N", 0.8333, 0.1667, 0.3867], ["Ga", 0.0, 0.5, 0.3482], ["Ga", 0.1667, 0.8333, 0.3482], ["Ga", 0.0, 0.0, 0.3482], ["Ga", 0.1667, 0.3333, 0.3482], ["Ga", 0.3333, 0.6667, 0.3482], ["Ga", 0.3333, 0.1667, 0.3482], ["Ga", 0.5, 0.5, 0.3482], ["Ga", 0.6667, 0.8333, 0.3482], ["Ga", 0.5, 0.0, 0.3482], ["Ga", 0.6667, 0.3333, 0.3482], ["Ga", 0.8333, 0.6667, 0.3482], ["Ga", 0.8333, 0.1667, 0.3482], ["N", 0.1667, 0.6667, 0.3356], ["N", 0.3333, 1.0, 0.3356], ["N", 0.1667, 0.1667, 0.3356], ["N", 0.3333, 0.5, 0.3356], ["N", 0.5, 0.8333, 0.3356], ["N", 0.5, 0.3333, 0.3356], ["N", 0.6667, 0.6667, 0.3356], ["N", 0.8333, 1.0, 0.3356], ["N", 0.6667, 0.1667, 0.3356], ["N", 0.8333, 0.5, 0.3356], ["N", 0.0, 0.8333, 0.3356], ["N", 1.0, 0.3333, 0.3356], ["H", 0.3333, 1.0, 0.3155], ["H", 0.1667, 0.1667, 0.3155], ["H", 0.3333, 0.5, 0.3155], ["H", 0.5, 0.8333, 0.3155], ["H", 0.6667, 0.6667, 0.3155], ["H", 0.6667, 0.1667, 0.3155], ["H", 0.8333, 0.5, 0.3155], ["H", 0.0, 0.8333, 0.3155], ["H", 1.0, 0.3333, 0.3155], ["Ga", 0.003, 0.5033, 0.0002], ["Ga", 0.1689, 0.8355, 0.9997], ["Ga", 0.9972, 0.9983, 0.0002], ["Ga", 0.1683, 0.3345, 0.0066], ["Ga", 0.3324, 0.6714, 0.9972], ["Ga", 0.3315, 0.1719, 0.9995], ["Ga", 0.5054, 0.5002, 0.9975], ["Ga", 0.6626, 0.8334, 0.9998], ["Ga", 0.4988, 0.0081, 0.9995], ["Ga", 0.6703, 0.3341, 0.9996], ["Ga", 0.8381, 0.6729, 0.0018], ["Ga", 0.8351, 0.1664, 0.9971], ["N", 0.1694, 0.6682, 0.0131], ["N", 0.3308, 0.0052, 0.0128], ["N", 0.1616, 0.165, 0.0139], ["N", 0.3379, 0.504, 0.0105], ["N", 0.4964, 0.836, 0.0117], ["N", 0.5034, 0.3354, 0.0123], ["N", 0.6654, 0.6687, 0.0127], ["N", 0.8312, 0.0006, 0.0123], ["N", 0.6732, 0.1701, 0.012], ["N", 0.8361, 0.5017, 0.013], ["N", 0.0043, 0.8382, 0.0133], ["N", 0.9988, 0.3323, 0.0124], ["Ga", 0.1675, 0.6672, 0.0509], ["Ga", 0.3329, 0.0005, 0.0508], ["Ga", 0.1661, 0.1644, 0.0521], ["Ga", 0.3367, 0.5034, 0.0509], ["Ga", 0.4994, 0.8339, 0.0504], ["Ga", 0.5008, 0.3338, 0.0506], ["Ga", 0.6664, 0.6671, 0.0509], ["Ga", 0.8329, 0.0003, 0.0507], ["Ga", 0.6679, 0.1672, 0.0505], ["Ga", 0.8334, 0.4998, 0.0511], ["Ga", 0.0012, 0.8341, 0.0514], ["Ga", 0.9974, 0.3326, 0.0515], ["N", 0.0, 0.5, 0.0638], ["N", 0.1667, 0.8333, 0.0638], ["N", 0.0, 0.0, 0.0638], ["N", 0.1667, 0.3333, 0.0638], ["N", 0.3333, 0.6667, 0.0638], ["N", 0.3333, 0.1667, 0.0638], ["N", 0.5, 0.5, 0.0638], ["N", 0.6667, 0.8333, 0.0638], ["N", 0.5, 0.0, 0.0638], ["N", 0.6667, 0.3333, 0.0638], ["N", 0.8333, 0.6667, 0.0638], ["N", 0.8333, 0.1667, 0.0638], ["Ga", 0.0, 0.5, 0.1024], ["Ga", 0.1667, 0.8333, 0.1024], ["Ga", 0.0, 0.0, 0.1024], ["Ga", 0.1667, 0.3333, 0.1024], ["Ga", 0.3333, 0.6667, 0.1024], ["Ga", 0.3333, 0.1667, 0.1024], ["Ga", 0.5, 0.5, 0.1024], ["Ga", 0.6667, 0.8333, 0.1024], ["Ga", 0.5, 0.0, 0.1024], ["Ga", 0.6667, 0.3333, 0.1024], ["Ga", 0.8333, 0.6667, 0.1024], ["Ga", 0.8333, 0.1667, 0.1024], ["N", 0.1667, 0.6667, 0.115], ["N", 0.3333, 1.0, 0.115], ["N", 0.1667, 0.1667, 0.115], ["N", 0.3333, 0.5, 0.115], ["N", 0.5, 0.8333, 0.115], ["N", 0.5, 0.3333, 0.115], ["N", 0.6667, 0.6667, 0.115], ["N", 0.8333, 1.0, 0.115], ["N", 0.6667, 0.1667, 0.115], ["N", 0.8333, 0.5, 0.115], ["N", 0.0, 0.8333, 0.115], ["N", 1.0, 0.3333, 0.115], ["Ga", 0.1667, 0.6667, 0.1535], ["Ga", 0.3333, 1.0, 0.1535], ["Ga", 0.1667, 0.1667, 0.1535], ["Ga", 0.3333, 0.5, 0.1535], ["Ga", 0.5, 0.8333, 0.1535], ["Ga", 0.5, 0.3333, 0.1535], ["Ga", 0.6667, 0.6667, 0.1535], ["Ga", 0.8333, 1.0, 0.1535], ["Ga", 0.6667, 0.1667, 0.1535], ["Ga", 0.8333, 0.5, 0.1535], ["Ga", 0.0, 0.8333, 0.1535], ["Ga", 1.0, 0.3333, 0.1535], ["N", 0.0, 0.5, 0.1661], ["N", 0.1667, 0.8333, 0.1661], ["N", 0.0, 0.0, 0.1661], ["N", 0.1667, 0.3333, 0.1661], ["N", 0.3333, 0.6667, 0.1661], ["N", 0.3333, 0.1667, 0.1661], ["N", 0.5, 0.5, 0.1661], ["N", 0.6667, 0.8333, 0.1661], ["N", 0.5, 0.0, 0.1661], ["N", 0.6667, 0.3333, 0.1661], ["N", 0.8333, 0.6667, 0.1661], ["N", 0.8333, 0.1667, 0.1661], ["Ga", 0.0, 0.5, 0.2047], ["Ga", 0.1667, 0.8333, 0.2047], ["Ga", 0.0, 0.0, 0.2047], ["Ga", 0.1667, 0.3333, 0.2047], ["Ga", 0.3333, 0.6667, 0.2047], ["Ga", 0.3333, 0.1667, 0.2047], ["Ga", 0.5, 0.5, 0.2047], ["Ga", 0.6667, 0.8333, 0.2047], ["Ga", 0.5, 0.0, 0.2047], ["Ga", 0.6667, 0.3333, 0.2047], ["Ga", 0.8333, 0.6667, 0.2047], ["Ga", 0.8333, 0.1667, 0.2047], ["N", 0.1667, 0.6667, 0.2173], ["N", 0.3333, 1.0, 0.2173], ["N", 0.1667, 0.1667, 0.2173], ["N", 0.3333, 0.5, 0.2173], ["N", 0.5, 0.8333, 0.2173], ["N", 0.5, 0.3333, 0.2173], ["N", 0.6667, 0.6667, 0.2173], ["N", 0.8333, 1.0, 0.2173], ["N", 0.6667, 0.1667, 0.2173], ["N", 0.8333, 0.5, 0.2173], ["N", 0.0, 0.8333, 0.2173], ["N", 1.0, 0.3333, 0.2173], ["H", 0.3333, 1.0, 0.2374], ["H", 0.1667, 0.1667, 0.2374], ["H", 0.3333, 0.5, 0.2374], ["H", 0.5, 0.8333, 0.2374], ["H", 0.6667, 0.6667, 0.2374], ["H", 0.6667, 0.1667, 0.2374], ["H", 0.8333, 0.5, 0.2374], ["H", 0.0, 0.8333, 0.2374], ["H", 1.0, 0.3333, 0.2374], ["O", 0.4656, 0.4981, 0.8132], ["O", 0.8964, 0.7795, 0.8519], ["Al", 0.8924, 0.576, 0.6695], ["O", 0.84, 0.6721, 0.9661], ["O", 0.4485, 0.1718, 0.7886], ["Sr", 0.054, 0.1494, 0.729], ["O", 0.1018, 0.6574, 0.9176], ["Sr", 0.4576, 0.1885, 0.9367], ["Sr", 0.836, 0.7093, 0.7491], ["O", 0.8707, 0.2966, 0.7959], ["O", 0.1789, 0.9738, 0.8303], ["O", 0.9442, 0.0995, 0.6487], ["O", 0.8452, 0.6567, 0.6953], ["O", 0.5964, 0.7793, 0.5907], ["Al", 0.9825, 0.4109, 0.7128], ["O", 0.9539, 0.0545, 0.8359], ["O", 0.9281, 0.8567, 0.797], ["O", 0.1463, 0.0496, 0.6948], ["O", 0.1163, 0.3709, 0.7037], ["Sr", 0.3434, 0.515, 0.728], ["Sr", 0.8664, 0.3818, 0.9303], ["O", 0.5965, 0.6615, 0.877], ["Sr", 0.756, 0.5392, 0.8746], ["O", 0.4135, 0.3055, 0.657], ["O", 0.3074, 0.2148, 0.9663], ["Sr", 0.4909, 0.2507, 0.6131], ["Al", 0.825, 0.9878, 0.951], ["O", 0.6601, 0.9481, 0.6817], ["Sr", 0.5031, 0.4, 0.7675], ["Sr", 0.4015, 0.8357, 0.6045], ["O", 0.6882, 0.3595, 0.963], ["Sr", 0.3681, 0.2415, 0.8273], ["Sr", 0.7387, 0.6325, 0.815], ["O", 0.8664, 0.9184, 0.7274], ["O", 0.8886, 0.2235, 0.5896], ["Al", 0.1456, 0.6638, 0.757], ["O", 0.4656, 0.6663, 0.6947], ["Sr", 0.0963, 0.227, 0.6058], ["O", 0.9785, 0.9923, 0.9636], ["O", 0.5435, 0.5139, 0.9617], ["Sr", 0.1937, 0.5911, 0.6689], ["Sr", 0.3884, 0.594, 0.8509], ["Sr", 0.6861, 0.2093, 0.7622], ["O", 0.2849, 0.631, 0.7625], ["O", 0.0306, 0.5003, 0.9648], ["Sr", 0.775, 0.9171, 0.8704], ["Sr", 0.8679, 0.8923, 0.6779], ["O", 0.6508, 0.7269, 0.6513], ["Al", 0.1572, 0.6595, 0.9501], ["Al", 0.5441, 0.7826, 0.6679], ["O", 0.7342, 0.5458, 0.9202], ["O", 0.2146, 0.503, 0.5786], ["Sr", 0.3812, 0.5547, 0.6166], ["Sr", 0.2817, 0.9782, 0.8788], ["Sr", 0.1466, 0.4156, 0.793], ["Sr", 0.1292, 0.6846, 0.8305], ["O", 0.0461, 0.5871, 0.7861], ["Sr", 0.0803, 0.8804, 0.6119], ["Sr", 0.39, 0.1715, 0.6945], ["Sr", 0.5219, 0.027, 0.8193], ["Sr", 0.1774, 0.2592, 0.6676], ["Al", 0.6136, 0.155, 0.8766], ["Sr", 0.6967, 0.6186, 0.6113], ["Sr", 0.8827, 0.0582, 0.7913], ["O", 0.762, 0.3169, 0.8858], ["O", 0.0651, 0.5756, 0.7273], ["Sr", 0.8193, 0.188, 0.6744], ["O", 0.4893, 0.173, 0.8561], ["O", 0.3826, 0.7822, 0.8275], ["O", 0.1979, 0.8001, 0.587], ["O", 0.6981, 0.3777, 0.5888], ["Sr", 0.9028, 0.3003, 0.8476], ["O", 0.5043, 0.0494, 0.9025], ["Al", 0.9968, 0.9214, 0.8304], ["O", 0.8129, 0.9378, 0.918], ["O", 0.1675, 0.4216, 0.6383], ["Sr", 0.0964, 0.8132, 0.7045], ["O", 0.8586, 0.5035, 0.8295], ["O", 0.6836, 0.0745, 0.8559], ["O", 0.7644, 0.4987, 0.6452], ["O", 0.477, 0.453, 0.5902], ["O", 0.0574, 0.713, 0.658], ["O", 0.1622, 0.8097, 0.9642], ["O", 0.2094, 0.0613, 0.9126], ["O", 0.5961, 0.6537, 0.7553], ["Sr", 0.6124, 0.6797, 0.9241], ["Sr", 0.0092, 0.8223, 0.9324], ["Sr", 0.4879, 0.7301, 0.7887], ["Sr", 0.7619, 0.9965, 0.6118], ["O", 0.1344, 0.2021, 0.7736], ["O", 0.4344, 0.3556, 0.7206], ["O", 0.1568, 0.8258, 0.7506], ["O", 0.8999, 0.6745, 0.5891], ["O", 0.4949, 0.0451, 0.9652], ["Sr", 0.1942, 0.0072, 0.7802], ["Al", 0.8751, 0.461, 0.7966], ["Al", 0.7018, 0.519, 0.9539], ["O", 0.5416, 0.0536, 0.5905], ["O", 0.8547, 0.1573, 0.9601], ["O", 0.4089, 0.7603, 0.647], ["O", 0.7498, 0.4725, 0.7767], ["O", 0.143, 0.472, 0.838], ["O", 0.6638, 0.8543, 0.9634], ["Sr", 0.5885, 0.5203, 0.6807], ["O", 0.8444, 0.2496, 0.7241], ["Sr", 0.6352, 0.8693, 0.73], ["O", 0.9285, 0.4445, 0.6816], ["Sr", 0.9145, 0.4677, 0.6081], ["Sr", 0.4913, 0.892, 0.937], ["Sr", 0.1411, 0.188, 0.9374], ["O", 0.3222, 0.6786, 0.9603], ["O", 0.2677, 0.1268, 0.5916], ["O", 0.9522, 0.9809, 0.5912], ["O", 0.6383, 0.9785, 0.776]]}, "structure_after_r2scan": {"lattice_angstrom": [[9.567, 5.524, 0.0], [-9.567, 5.524, 0.0], [0.0, 0.0, 50.748]], "sites_fractional": [["Ga", 0.0008, 0.501, 0.5433], ["Ga", 0.1751, 0.8322, 0.5529], ["Ga", 0.99, 0.9973, 0.5541], ["Ga", 0.1763, 0.3587, 0.55], ["Ga", 0.3195, 0.6475, 0.5515], ["Ga", 0.3198, 0.1595, 0.5559], ["Ga", 0.5015, 0.4884, 0.5544], ["Ga", 0.6498, 0.8185, 0.5553], ["Ga", 0.5056, 0.0121, 0.5548], ["Ga", 0.6688, 0.3349, 0.554], ["Ga", 0.849, 0.6723, 0.5543], ["Ga", 0.8369, 0.1721, 0.5552], ["N", 0.1674, 0.6659, 0.5377], ["N", 0.3355, 0.0037, 0.5408], ["N", 0.1593, 0.1746, 0.5424], ["N", 0.35, 0.5039, 0.5374], ["N", 0.4876, 0.8291, 0.5423], ["N", 0.4951, 0.3216, 0.541], ["N", 0.6717, 0.6621, 0.5426], ["N", 0.8202, 0.9943, 0.542], ["N", 0.6735, 0.1716, 0.5406], ["N", 0.8339, 0.502, 0.5391], ["N", 0.0095, 0.8411, 0.5406], ["N", 0.9998, 0.333, 0.5384], ["Ga", 0.1691, 0.6694, 0.4998], ["Ga", 0.3346, 0.0017, 0.5025], ["Ga", 0.1661, 0.167, 0.5028], ["Ga", 0.3366, 0.5009, 0.5002], ["Ga", 0.4988, 0.8338, 0.5029], ["Ga", 0.4985, 0.3311, 0.5027], ["Ga", 0.6669, 0.6659, 0.5032], ["Ga", 0.8307, 0.9989, 0.503], ["Ga", 0.6676, 0.1674, 0.5024], ["Ga", 0.8302, 0.5001, 0.5007], ["Ga", 0.0013, 0.8345, 0.5023], ["Ga", 0.999, 0.3301, 0.5002], ["N", 0.0, 0.5, 0.4891], ["N", 0.1667, 0.8333, 0.4891], ["N", 0.0, 0.0, 0.4891], ["N", 0.1667, 0.3333, 0.4891], ["N", 0.3333, 0.6667, 0.4891], ["N", 0.3333, 0.1667, 0.4891], ["N", 0.5, 0.5, 0.4891], ["N", 0.6667, 0.8333, 0.4891], ["N", 0.5, 0.0, 0.4891], ["N", 0.6667, 0.3333, 0.4891], ["N", 0.8333, 0.6667, 0.4891], ["N", 0.8333, 0.1667, 0.4891], ["Ga", 0.0, 0.5, 0.4505], ["Ga", 0.1667, 0.8333, 0.4505], ["Ga", 0.0, 0.0, 0.4505], ["Ga", 0.1667, 0.3333, 0.4505], ["Ga", 0.3333, 0.6667, 0.4505], ["Ga", 0.3333, 0.1667, 0.4505], ["Ga", 0.5, 0.5, 0.4505], ["Ga", 0.6667, 0.8333, 0.4505], ["Ga", 0.5, 0.0, 0.4505], ["Ga", 0.6667, 0.3333, 0.4505], ["Ga", 0.8333, 0.6667, 0.4505], ["Ga", 0.8333, 0.1667, 0.4505], ["N", 0.1667, 0.6667, 0.4379], ["N", 0.3333, 1.0, 0.4379], ["N", 0.1667, 0.1667, 0.4379], ["N", 0.3333, 0.5, 0.4379], ["N", 0.5, 0.8333, 0.4379], ["N", 0.5, 0.3333, 0.4379], ["N", 0.6667, 0.6667, 0.4379], ["N", 0.8333, 1.0, 0.4379], ["N", 0.6667, 0.1667, 0.4379], ["N", 0.8333, 0.5, 0.4379], ["N", 0.0, 0.8333, 0.4379], ["N", 1.0, 0.3333, 0.4379], ["Ga", 0.1667, 0.6667, 0.3993], ["Ga", 0.3333, 1.0, 0.3993], ["Ga", 0.1667, 0.1667, 0.3993], ["Ga", 0.3333, 0.5, 0.3993], ["Ga", 0.5, 0.8333, 0.3993], ["Ga", 0.5, 0.3333, 0.3993], ["Ga", 0.6667, 0.6667, 0.3993], ["Ga", 0.8333, 1.0, 0.3993], ["Ga", 0.6667, 0.1667, 0.3993], ["Ga", 0.8333, 0.5, 0.3993], ["Ga", 0.0, 0.8333, 0.3993], ["Ga", 1.0, 0.3333, 0.3993], ["N", 0.0, 0.5, 0.3867], ["N", 0.1667, 0.8333, 0.3867], ["N", 0.0, 0.0, 0.3867], ["N", 0.1667, 0.3333, 0.3867], ["N", 0.3333, 0.6667, 0.3867], ["N", 0.3333, 0.1667, 0.3867], ["N", 0.5, 0.5, 0.3867], ["N", 0.6667, 0.8333, 0.3867], ["N", 0.5, 0.0, 0.3867], ["N", 0.6667, 0.3333, 0.3867], ["N", 0.8333, 0.6667, 0.3867], ["N", 0.8333, 0.1667, 0.3867], ["Ga", 0.0, 0.5, 0.3482], ["Ga", 0.1667, 0.8333, 0.3482], ["Ga", 0.0, 0.0, 0.3482], ["Ga", 0.1667, 0.3333, 0.3482], ["Ga", 0.3333, 0.6667, 0.3482], ["Ga", 0.3333, 0.1667, 0.3482], ["Ga", 0.5, 0.5, 0.3482], ["Ga", 0.6667, 0.8333, 0.3482], ["Ga", 0.5, 0.0, 0.3482], ["Ga", 0.6667, 0.3333, 0.3482], ["Ga", 0.8333, 0.6667, 0.3482], ["Ga", 0.8333, 0.1667, 0.3482], ["N", 0.1667, 0.6667, 0.3356], ["N", 0.3333, 1.0, 0.3356], ["N", 0.1667, 0.1667, 0.3356], ["N", 0.3333, 0.5, 0.3356], ["N", 0.5, 0.8333, 0.3356], ["N", 0.5, 0.3333, 0.3356], ["N", 0.6667, 0.6667, 0.3356], ["N", 0.8333, 1.0, 0.3356], ["N", 0.6667, 0.1667, 0.3356], ["N", 0.8333, 0.5, 0.3356], ["N", 0.0, 0.8333, 0.3356], ["N", 1.0, 0.3333, 0.3356], ["H", 0.3333, 1.0, 0.3155], ["H", 0.1667, 0.1667, 0.3155], ["H", 0.3333, 0.5, 0.3155], ["H", 0.5, 0.8333, 0.3155], ["H", 0.6667, 0.6667, 0.3155], ["H", 0.6667, 0.1667, 0.3155], ["H", 0.8333, 0.5, 0.3155], ["H", 0.0, 0.8333, 0.3155], ["H", 1.0, 0.3333, 0.3155], ["Ga", 0.0012, 0.503, 0.9979], ["Ga", 0.1679, 0.833, 0.0005], ["Ga", 0.9974, 0.9968, 0.0006], ["Ga", 0.168, 0.3329, 0.0064], ["Ga", 0.3312, 0.667, 0.9985], ["Ga", 0.3297, 0.1694, 0.9997], ["Ga", 0.5047, 0.4972, 0.998], ["Ga", 0.6609, 0.8304, 0.0002], ["Ga", 0.4976, 0.0043, 0.9994], ["Ga", 0.6678, 0.3302, 0.001], ["Ga", 0.8363, 0.6709, 0.001], ["Ga", 0.8333, 0.1622, 0.998], ["N", 0.1661, 0.6635, 0.013], ["N", 0.3307, 0.0032, 0.0129], ["N", 0.1607, 0.1636, 0.0141], ["N", 0.3378, 0.501, 0.0112], ["N", 0.4956, 0.8334, 0.0121], ["N", 0.5011, 0.3323, 0.0129], ["N", 0.6652, 0.6666, 0.0127], ["N", 0.8305, 0.9978, 0.0126], ["N", 0.6715, 0.166, 0.0124], ["N", 0.8359, 0.5005, 0.0126], ["N", 0.0021, 0.835, 0.0133], ["N", 0.9985, 0.3329, 0.0112], ["Ga", 0.1665, 0.6661, 0.0509], ["Ga", 0.3331, 0.0004, 0.0509], ["Ga", 0.166, 0.1644, 0.0522], ["Ga", 0.3366, 0.5028, 0.0511], ["Ga", 0.4993, 0.8338, 0.0505], ["Ga", 0.5003, 0.3334, 0.0509], ["Ga", 0.6665, 0.6669, 0.0509], ["Ga", 0.8327, 0.9998, 0.0509], ["Ga", 0.6673, 0.1663, 0.0508], ["Ga", 0.8341, 0.5003, 0.0508], ["Ga", 0.0005, 0.8334, 0.0513], ["Ga", 0.9973, 0.3333, 0.051], ["N", 0.0, 0.5, 0.0638], ["N", 0.1667, 0.8333, 0.0638], ["N", 0.0, 0.0, 0.0638], ["N", 0.1667, 0.3333, 0.0638], ["N", 0.3333, 0.6667, 0.0638], ["N", 0.3333, 0.1667, 0.0638], ["N", 0.5, 0.5, 0.0638], ["N", 0.6667, 0.8333, 0.0638], ["N", 0.5, 0.0, 0.0638], ["N", 0.6667, 0.3333, 0.0638], ["N", 0.8333, 0.6667, 0.0638], ["N", 0.8333, 0.1667, 0.0638], ["Ga", 0.0, 0.5, 0.1024], ["Ga", 0.1667, 0.8333, 0.1024], ["Ga", 0.0, 0.0, 0.1024], ["Ga", 0.1667, 0.3333, 0.1024], ["Ga", 0.3333, 0.6667, 0.1024], ["Ga", 0.3333, 0.1667, 0.1024], ["Ga", 0.5, 0.5, 0.1024], ["Ga", 0.6667, 0.8333, 0.1024], ["Ga", 0.5, 0.0, 0.1024], ["Ga", 0.6667, 0.3333, 0.1024], ["Ga", 0.8333, 0.6667, 0.1024], ["Ga", 0.8333, 0.1667, 0.1024], ["N", 0.1667, 0.6667, 0.115], ["N", 0.3333, 1.0, 0.115], ["N", 0.1667, 0.1667, 0.115], ["N", 0.3333, 0.5, 0.115], ["N", 0.5, 0.8333, 0.115], ["N", 0.5, 0.3333, 0.115], ["N", 0.6667, 0.6667, 0.115], ["N", 0.8333, 1.0, 0.115], ["N", 0.6667, 0.1667, 0.115], ["N", 0.8333, 0.5, 0.115], ["N", 0.0, 0.8333, 0.115], ["N", 1.0, 0.3333, 0.115], ["Ga", 0.1667, 0.6667, 0.1535], ["Ga", 0.3333, 1.0, 0.1535], ["Ga", 0.1667, 0.1667, 0.1535], ["Ga", 0.3333, 0.5, 0.1535], ["Ga", 0.5, 0.8333, 0.1535], ["Ga", 0.5, 0.3333, 0.1535], ["Ga", 0.6667, 0.6667, 0.1535], ["Ga", 0.8333, 1.0, 0.1535], ["Ga", 0.6667, 0.1667, 0.1535], ["Ga", 0.8333, 0.5, 0.1535], ["Ga", 0.0, 0.8333, 0.1535], ["Ga", 1.0, 0.3333, 0.1535], ["N", 0.0, 0.5, 0.1661], ["N", 0.1667, 0.8333, 0.1661], ["N", 0.0, 0.0, 0.1661], ["N", 0.1667, 0.3333, 0.1661], ["N", 0.3333, 0.6667, 0.1661], ["N", 0.3333, 0.1667, 0.1661], ["N", 0.5, 0.5, 0.1661], ["N", 0.6667, 0.8333, 0.1661], ["N", 0.5, 0.0, 0.1661], ["N", 0.6667, 0.3333, 0.1661], ["N", 0.8333, 0.6667, 0.1661], ["N", 0.8333, 0.1667, 0.1661], ["Ga", 0.0, 0.5, 0.2047], ["Ga", 0.1667, 0.8333, 0.2047], ["Ga", 0.0, 0.0, 0.2047], ["Ga", 0.1667, 0.3333, 0.2047], ["Ga", 0.3333, 0.6667, 0.2047], ["Ga", 0.3333, 0.1667, 0.2047], ["Ga", 0.5, 0.5, 0.2047], ["Ga", 0.6667, 0.8333, 0.2047], ["Ga", 0.5, 0.0, 0.2047], ["Ga", 0.6667, 0.3333, 0.2047], ["Ga", 0.8333, 0.6667, 0.2047], ["Ga", 0.8333, 0.1667, 0.2047], ["N", 0.1667, 0.6667, 0.2173], ["N", 0.3333, 1.0, 0.2173], ["N", 0.1667, 0.1667, 0.2173], ["N", 0.3333, 0.5, 0.2173], ["N", 0.5, 0.8333, 0.2173], ["N", 0.5, 0.3333, 0.2173], ["N", 0.6667, 0.6667, 0.2173], ["N", 0.8333, 1.0, 0.2173], ["N", 0.6667, 0.1667, 0.2173], ["N", 0.8333, 0.5, 0.2173], ["N", 0.0, 0.8333, 0.2173], ["N", 1.0, 0.3333, 0.2173], ["H", 0.3333, 1.0, 0.2374], ["H", 0.1667, 0.1667, 0.2374], ["H", 0.3333, 0.5, 0.2374], ["H", 0.5, 0.8333, 0.2374], ["H", 0.6667, 0.6667, 0.2374], ["H", 0.6667, 0.1667, 0.2374], ["H", 0.8333, 0.5, 0.2374], ["H", 0.0, 0.8333, 0.2374], ["H", 1.0, 0.3333, 0.2374], ["O", 0.455, 0.4617, 0.8145], ["O", 0.8795, 0.7402, 0.8541], ["Al", 0.9006, 0.5385, 0.6711], ["O", 0.8332, 0.6647, 0.9651], ["O", 0.4258, 0.1277, 0.7927], ["Sr", 0.0429, 0.1068, 0.7305], ["O", 0.1846, 0.7248, 0.9168], ["Sr", 0.4513, 0.1754, 0.9371], ["Sr", 0.8049, 0.6276, 0.7447], ["O", 0.8741, 0.2633, 0.797], ["O", 0.1716, 0.9231, 0.8344], ["O", 0.9562, 0.0652, 0.6489], ["O", 0.8353, 0.6058, 0.6961], ["O", 0.594, 0.7784, 0.5905], ["Al", 0.9889, 0.3719, 0.7137], ["O", 0.9639, 0.0247, 0.839], ["O", 0.9293, 0.8244, 0.8005], ["O", 0.1548, 0.0228, 0.6982], ["O", 0.1283, 0.3395, 0.7051], ["Sr", 0.3591, 0.4743, 0.7295], ["Sr", 0.8329, 0.326, 0.9334], ["O", 0.5865, 0.6429, 0.8797], ["Sr", 0.7355, 0.5058, 0.8752], ["O", 0.4248, 0.2443, 0.6598], ["O", 0.3029, 0.2068, 0.9663], ["Sr", 0.4919, 0.2296, 0.6129], ["Al", 0.8236, 0.9799, 0.9515], ["O", 0.6732, 0.9104, 0.6833], ["Sr", 0.4923, 0.3488, 0.7719], ["Sr", 0.4007, 0.8356, 0.6075], ["O", 0.6807, 0.3456, 0.9645], ["Sr", 0.3398, 0.1921, 0.8315], ["Sr", 0.7378, 0.5992, 0.8143], ["O", 0.8726, 0.8609, 0.7265], ["O", 0.8877, 0.215, 0.5903], ["Al", 0.1462, 0.621, 0.7579], ["O", 0.4652, 0.6289, 0.6951], ["Sr", 0.1074, 0.2257, 0.6053], ["O", 0.9793, 0.9899, 0.9641], ["O", 0.5415, 0.5037, 0.9624], ["Sr", 0.2087, 0.5613, 0.6718], ["Sr", 0.3853, 0.5662, 0.8518], ["Sr", 0.7018, 0.1754, 0.7617], ["O", 0.2768, 0.5751, 0.7629], ["O", 0.0194, 0.5065, 0.9611], ["Sr", 0.7711, 0.8925, 0.8716], ["Sr", 0.8685, 0.849, 0.6775], ["O", 0.6462, 0.6859, 0.6514], ["Al", 0.1657, 0.6665, 0.9497], ["Al", 0.5487, 0.749, 0.669], ["O", 0.7193, 0.5162, 0.9204], ["O", 0.2101, 0.4995, 0.5793], ["Sr", 0.39, 0.5583, 0.6152], ["Sr", 0.278, 0.9355, 0.884], ["Sr", 0.1482, 0.379, 0.7955], ["Sr", 0.1266, 0.6563, 0.8317], ["O", 0.0462, 0.5549, 0.7874], ["Sr", 0.0819, 0.8838, 0.6108], ["Sr", 0.3979, 0.1246, 0.699], ["Sr", 0.5137, 0.9995, 0.821], ["Sr", 0.1917, 0.2216, 0.6685], ["Al", 0.6125, 0.1339, 0.8776], ["Sr", 0.6973, 0.5859, 0.6121], ["Sr", 0.8858, 0.0242, 0.7948], ["O", 0.7617, 0.2957, 0.8869], ["O", 0.0458, 0.5302, 0.73], ["Sr", 0.8273, 0.1506, 0.6749], ["O", 0.4855, 0.146, 0.8575], ["O", 0.3802, 0.751, 0.8272], ["O", 0.2023, 0.8, 0.5871], ["O", 0.6995, 0.3745, 0.5888], ["Sr", 0.899, 0.2772, 0.8492], ["O", 0.511, 0.0393, 0.9048], ["Al", 0.9934, 0.8822, 0.834], ["O", 0.8204, 0.9294, 0.9187], ["O", 0.1998, 0.3982, 0.6404], ["Sr", 0.0867, 0.7818, 0.7085], ["O", 0.8557, 0.4711, 0.8299], ["O", 0.6809, 0.0499, 0.8572], ["O", 0.7806, 0.4736, 0.6449], ["O", 0.4759, 0.4456, 0.5899], ["O", 0.068, 0.6817, 0.6633], ["O", 0.1588, 0.8069, 0.9653], ["O", 0.2099, 0.0532, 0.9131], ["O", 0.5894, 0.6118, 0.7567], ["Sr", 0.6174, 0.6709, 0.9257], ["Sr", 0.0143, 0.8272, 0.9333], ["Sr", 0.4813, 0.6965, 0.789], ["Sr", 0.773, 0.9834, 0.6118], ["O", 0.1271, 0.1597, 0.775], ["O", 0.4672, 0.3263, 0.7225], ["O", 0.1857, 0.7933, 0.7514], ["O", 0.9018, 0.6741, 0.5888], ["O", 0.4956, 0.0334, 0.9648], ["Sr", 0.1807, 0.9558, 0.7821], ["Al", 0.8757, 0.4264, 0.7975], ["Al", 0.698, 0.5044, 0.9542], ["O", 0.5353, 0.0492, 0.5906], ["O", 0.8514, 0.1487, 0.9608], ["O", 0.4191, 0.746, 0.6488], ["O", 0.7447, 0.4264, 0.7773], ["O", 0.1397, 0.4425, 0.8404], ["O", 0.6625, 0.8474, 0.9637], ["Sr", 0.5894, 0.4731, 0.6798], ["O", 0.8555, 0.2038, 0.7242], ["Sr", 0.6463, 0.8301, 0.7312], ["O", 0.9328, 0.4029, 0.6823], ["Sr", 0.9195, 0.4574, 0.6069], ["Sr", 0.4771, 0.8701, 0.9367], ["Sr", 0.1405, 0.1833, 0.9367], ["O", 0.3158, 0.6638, 0.9621], ["O", 0.2693, 0.1238, 0.5913], ["O", 0.9591, 0.9812, 0.5898], ["O", 0.6462, 0.9443, 0.7751]]}, "definitions": "The barrier for holes is the channel's valence edge less the insulator's, and that for electrons is the insulator's conduction edge less the channel's. By our own rule, the glass's valence edge passes over one filled level for every 20 anions, which in oxides usually puts it 0.2 to 0.7 eV under the highest, and with nitrogen can put it further. Its conduction edge passes over up to as many empty levels that are spread over fewer than ten atoms.", "run_times": ["r²SCAN and HSE06 on the channel's crystal (4 atoms): 11 s on 16 vCPUs (Intel Xeon).", "melt, quench and vibrations of the glass with PET-MAD, 6 runs (105 atoms): 1,555 to 2,218 s each on 4 vCPUs (AMD EPYC).", "r²SCAN relaxation of the glass in the DFT code, 6 runs (105 atoms): 125 to 516 s each on 16 vCPUs (AMD EPYC, Intel Xeon).", "levels of the glass in the DFT code, once with HSE06 and twice with dielectric-dependent PBE0, 6 runs (105 atoms): 268 to 539 s each on 16 vCPUs (AMD EPYC, Intel Xeon).", "melt and quench of the insulator on the channel with PET-MAD, 10 runs (282 atoms): 695 to 1,873 s each on 16 vCPUs (AMD EPYC, Intel Xeon).", "r²SCAN relaxation of the stack in the DFT code, 10 runs (372 atoms): 544 to 1,100 s each on 16 vCPUs (AMD EPYC, Intel Xeon)."]}